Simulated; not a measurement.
{"material": "amorphous Si₁₂Sb₁₀As₇Te₇₁", "family": "chalcogenide glasses", "design": {"Ge": 0, "As": 7, "Sb": 10, "Si": 12, "Ga": 0, "chalcogens": {"Te": 100}}, "nominal_atomic_percent": {"Si": 12, "Sb": 10, "As": 7, "Te": 71.0}, "method": "One small cell of this glass, which a learned potential quenched from the melt. r²SCAN-D3 in the DFT code relaxed the atoms without spin, in a cell whose volume the potential had set, and HSE06 was run on the result. A gap lies between a cell's highest filled and lowest empty levels at Γ. The gap without tail states leaves about four orbitals per hundred atoms out of each band. The formation energy is from the elements' crystals, with no correction. The quench is many orders of magnitude faster than any real melt's, and the glass has no hydrogen or pores, so a deposited film may be denser or lighter. This composition may crystallise or unmix when it is really melted. In tests r²SCAN-D3 lowered the potential's resting cells by 20 to 75 meV/atom, so the potential's structures are approximate. No glass with Sb and without Ge was compared with measurements. In such selenides this potential has given Sb four Se at 2.72 Å, where measured Ge–Ga–Sb–Se glasses have three at 2.58 Å, so this network may be its artefact.", "check_against_measurements": "None of these values has been checked against measurements.", "atoms_in_the_cell": {"As": 6, "Sb": 8, "Si": 10, "Te": 58}, "shows_crystalline_order": false, "formation_energy_ev_per_atom": 0.045, "r2scan_gap_ev": 0.491, "r2scan_gap_without_tail_states_ev": 0.917, "hse06_gap_ev": 0.745, "hse06_gap_without_tail_states_ev": 1.232, "relaxation": {"converged": true, "steps": 32, "energy_change_ev": -3.638, "largest_force_left_ev_per_angstrom": 0.043}, "structure_from_the_learned_potential": {"cubic_cell_side_angstrom": 14.233, "positions_angstrom": {"As": [[0.247, 13.022, 4.129], [12.934, 10.888, 13.341], [13.799, 7.544, 2.18], [10.421, 12.231, 11.112], [0.457, 2.216, 12.24], [4.155, 8.652, 6.099]], "Sb": [[6.844, 1.995, 13.389], [1.932, 7.236, 8.506], [8.6, 8.473, 11.109], [8.682, 9.098, 7.307], [13.119, 4.305, 4.375], [10.027, 2.815, 6.917], [5.557, 1.17, 9.504], [12.852, 9.963, 6.644]], "Si": [[3.1, 5.032, 3.904], [4.847, 2.818, 6.426], [12.294, 12.992, 0.031], [5.534, 10.735, 3.757], [3.953, 1.647, 3.077], [6.173, 13.778, 1.901], [0.639, 8.136, 0.119], [10.751, 7.735, 4.073], [12.214, 13.697, 3.638], [13.899, 5.477, 11.393]], "Te": [[9.813, 6.237, 12.307], [1.183, 10.609, 14.218], [0.442, 13.5, 6.712], [1.509, 4.926, 5.802], [12.419, 3.584, 12.128], [6.716, 1.18, 6.851], [7.94, 11.874, 7.542], [13.655, 5.905, 8.929], [10.213, 5.194, 8.525], [13.519, 5.053, 1.451], [10.508, 13.871, 5.488], [0.045, 0.162, 0.71], [12.487, 1.648, 2.359], [3.628, 13.632, 1.946], [0.327, 1.467, 9.746], [10.998, 12.165, 2.029], [11.268, 8.084, 1.637], [8.119, 5.508, 0.256], [5.238, 8.595, 8.579], [6.443, 1.992, 2.59], [7.084, 13.281, 13.869], [3.059, 1.323, 5.427], [6.901, 12.102, 10.093], [14.2, 10.438, 4.094], [2.853, 6.942, 0.247], [2.881, 13.402, 12.424], [6.421, 8.548, 4.694], [13.05, 11.834, 10.917], [2.176, 13.595, 9.729], [12.814, 2.745, 6.825], [7.71, 6.252, 8.654], [5.964, 8.523, 12.363], [12.117, 12.858, 7.632], [3.893, 1.712, 12.496], [9.969, 1.101, 9.255], [1.96, 4.584, 11.88], [10.902, 9.218, 9.016], [5.771, 4.734, 13.115], [9.74, 10.452, 12.945], [4.212, 3.565, 8.741], [10.794, 0.095, 12.734], [4.324, 11.076, 9.536], [2.601, 3.452, 1.981], [12.612, 6.96, 5.575], [4.699, 10.425, 1.393], [6.715, 8.532, 0.765], [8.819, 6.131, 4.346], [13.276, 7.688, 12.417], [10.228, 3.817, 3.678], [7.356, 12.454, 3.716], [2.915, 7.417, 3.043], [7.873, 2.451, 10.62], [10.074, 10.048, 4.92], [9.402, 2.927, 0.154], [2.855, 7.315, 11.202], [1.015, 9.879, 8.348], [3.792, 11.201, 5.503], [5.427, 4.793, 4.942]]}}, "structure_relaxed_by_dft": {"cubic_cell_side_angstrom": 14.233, "positions_angstrom": {"As": [[0.308, 12.9, 3.894], [12.893, 11.14, 13.422], [13.75, 7.579, 2.315], [10.704, 11.134, 10.478], [0.758, 2.465, 12.227], [3.303, 9.331, 6.64]], "Sb": [[7.141, 1.694, 13.533], [2.03, 6.878, 8.227], [8.225, 8.505, 11.18], [8.555, 9.252, 7.303], [13.0, 4.255, 4.565], [9.624, 3.05, 6.586], [5.254, 1.294, 9.594], [12.782, 9.965, 6.605]], "Si": [[2.883, 4.787, 3.718], [4.692, 2.573, 6.271], [12.244, 13.304, 14.145], [5.596, 10.727, 4.218], [4.065, 1.537, 2.464], [6.204, 13.289, 1.719], [0.612, 8.287, 0.291], [10.585, 7.745, 4.01], [12.308, 13.707, 3.558], [14.219, 5.685, 11.555]], "Te": [[9.497, 6.047, 11.845], [0.988, 10.823, 0.325], [0.555, 14.129, 6.188], [1.434, 4.332, 5.7], [12.685, 3.814, 12.202], [6.676, 1.296, 7.041], [7.831, 12.003, 7.546], [13.95, 5.606, 9.048], [9.274, 5.617, 7.815], [13.774, 5.092, 1.653], [10.618, 13.845, 5.449], [0.026, 0.498, 0.532], [12.831, 1.775, 2.646], [3.659, 13.391, 1.614], [0.163, 1.346, 10.009], [10.816, 12.618, 1.872], [11.254, 8.169, 1.624], [8.596, 5.777, 0.214], [5.165, 8.959, 8.591], [6.657, 1.594, 2.183], [7.357, 12.761, 13.851], [3.493, 0.863, 4.836], [7.189, 12.082, 10.253], [0.11, 10.368, 4.23], [2.915, 7.24, 0.428], [2.903, 13.435, 12.449], [6.423, 8.566, 5.141], [13.242, 11.79, 10.919], [2.194, 13.599, 9.771], [12.325, 3.028, 7.237], [6.71, 5.401, 8.554], [6.005, 8.594, 12.889], [12.471, 13.089, 7.37], [4.013, 1.741, 12.563], [9.563, 2.38, 9.672], [2.29, 4.821, 12.098], [11.012, 8.906, 9.12], [6.169, 4.529, 14.134], [9.932, 10.107, 12.758], [3.41, 3.064, 8.376], [10.849, 0.173, 12.335], [4.553, 11.138, 10.235], [2.59, 3.385, 1.592], [12.321, 6.957, 5.686], [4.799, 10.252, 1.882], [6.889, 8.29, 1.273], [8.501, 6.292, 4.004], [13.711, 8.016, 12.274], [9.992, 3.957, 3.658], [7.304, 12.533, 3.883], [2.906, 7.267, 3.169], [7.195, 3.252, 10.633], [10.151, 10.069, 5.019], [9.937, 2.135, 14.061], [3.664, 6.841, 10.525], [1.339, 9.713, 8.393], [3.901, 11.726, 5.852], [5.205, 4.539, 4.761]]}}, "run_times": ["a learned potential's quench at 0.5 K/ps in LAMMPS, 4 melts to a run, 4 runs (400 atoms): 3,727 to 5,617 s each on 4 vCPUs (AMD EPYC, Intel Xeon).", "a learned potential's quench of 6 small cells in LAMMPS (82 atoms): 229 s on 4 vCPUs (AMD EPYC).", "r²SCAN-D3 relaxation, 6 runs (80 to 83 atoms): 298 to 643 s each on 16 vCPUs (AMD EPYC, Intel Xeon).", "r²SCAN-D3 single point, 6 runs (80 to 83 atoms): 14 to 21 s each on 16 vCPUs (AMD EPYC, Intel Xeon).", "HSE06 single point, 6 runs (80 to 83 atoms): 29 to 51 s each on 16 vCPUs (AMD EPYC, Intel Xeon)."]}